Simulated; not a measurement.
{"formula": "ScHfTi2As2", "space_group": "I4mm", "property": "relaxed structure and formation energy", "method": {"name": "r²SCAN", "program": "dft", "known_error": "On compounds other than oxides and halides in our tests, it missed measured formation enthalpies by 0.06 eV per atom and volumes by 1.6% on average. Its competing phases and elements may have used any of our builds. Put on one zero, their energies agreed within 0.13 meV per atom in nine of ten, but about one magnetic run in fifty ended in another state."}, "notes": ["A learned potential took the relaxation's first steps, and DFT finished it. No distortion of lower symmetry was looked for, except any that an order of spins or orbitals brings, so the crystal may be unstable against one.", "The values with spin–orbit coupling rest on a further run, with no atom moved and the spins started along c. All the others leave it out.", "The hull is built from a list of measured and predicted phases of these elements, in the same method. Most of those were relaxed by a learned potential and then loosely by DFT, which in a few left the potential's cell as it was.", "In our tests the cohesive energies of 22 transition metals missed by 0.4 eV per atom on average, and a compound carries its elements' errors in proportion.", "The states at the Fermi level are averaged over about 0.1 eV.", "A label such as As1 counts that element's sites, in the structure's order.", "Our list of phases has no other structure of this formula, so none was compared."], "caution": "Some of these results are doubtful; see the notes after them.", "structure": {"cell": {"a": 3.781, "c": 14.707}, "sites": [["Sc", "2a", 0, 0, 0], ["Hf", "2a", 0, 0, 0.3569], ["Ti", "4b", 0, 0.5, 0.18], ["As", "2a", 0, 0, 0.5472], ["As", "2a", 0, 0, 0.8117]], "relaxed_in": "r²SCAN", "before_relaxation": {"source": "a calculated one from the Open Quantum Materials Database", "space_group": "I4mm", "cell": {"a": 3.771, "c": 14.775}, "sites": [["Sc", "2a", 0, 0, 0], ["Hf", "2a", 0, 0, 0.3587], ["Ti", "4b", 0, 0.5, 0.1802], ["As", "2a", 0, 0, 0.5487], ["As", "2a", 0, 0, 0.8115]]}}, "values": {"formation_energy_eV_per_atom": -1.05, "energy_above_hull_meV_per_atom": 8, "cohesive_energy_eV_per_atom": 5.3, "band_gap_eV": 0.0, "states_at_fermi_level_per_eV_per_atom": 0.41, "unenhanced_sommerfeld_coefficient_mJ_per_K2_per_mol_of_atoms": 0.98, "density_g_per_cm3": 7.41, "volume_Å3_per_atom": 17.52, "magnetic_order": "antiferromagnetic", "kind_of_order_is_decided_in_this_method": true, "net_moment_μB_per_formula_unit": 0.0, "formation_energy_with_spin_orbit_eV_per_atom": -1.049, "band_gap_with_spin_orbit_eV": 0.0, "states_at_fermi_level_with_spin_orbit_per_eV_per_atom": 0.42, "dimensions_of_bonding": 3, "is_polar": true, "nearest_neighbours_Å": {"Ti–Ti": 2.67, "Ti–As": 2.71, "Hf–As": 2.75, "Sc–As": 2.76}, "neighbours": {"Sc": "5 As (4 at 2.76 and 1 at 2.77 Å), 4 Ti at 3.25 Å and 4 Hf at 3.40 Å", "Hf": "5 As (4 at 2.75 and 1 at 2.80 Å), 4 Ti at 3.22 Å, 4 Sc at 3.40 Å and 4 Hf at 3.78 Å", "Ti": "4 Ti at 2.67 Å, 4 As (2 at 2.71 and 2 at 2.72 Å), 2 Hf at 3.22 Å and 2 Sc at 3.25 Å", "As1": "4 Ti at 2.72 Å, 4 Sc at 2.76 Å and 1 Hf at 2.80 Å", "As2": "4 Ti at 2.71 Å, 4 Hf at 2.75 Å and 1 Sc at 2.77 Å"}, "shortest_distances_of_other_pairs_Å": {"Sc–Sc": 3.78}, "lowest_mixture_of_other_formulas": [{"formula": "HfTiAs", "space_group": "Pnma", "share_of_atoms": 0.5, "formation_energy_eV_per_atom": -0.995, "structure_is_from": "OQMD"}, {"formula": "ScTiAs", "space_group": "P4/nmm", "share_of_atoms": 0.5, "formation_energy_eV_per_atom": -1.121, "structure_is_from": "Alexandria"}], "energy_above_that_mixture_meV_per_atom": 8}, "notes_on_the_results": {"notes": ["Through its 5 As, Sc shares edges with 4 Sc, 4 Hf and 4 Ti, and corners with 4 Sc (Sc–As–Sc 151°) and 12 Ti. Through its 5 As, Hf shares edges with 4 Sc, 4 Hf and 4 Ti, and corners with 4 Hf (Hf–As–Hf 152°) and 12 Ti. Through its 4 As, Ti shares edges with 2 Sc, 2 Hf and 6 Ti, and corners with 6 Sc and 6 Hf.", "The formation energy is relative to hcp Sc (ferromagnetic in r²SCAN, unlike the real metal; the moments lower that metal by about 40 meV per Sc atom), hcp Hf, ω-Ti (lower in r²SCAN than its usual form) and black As (not its usual form).", "Only some starts reach its moments, and DFT often gives such a metal moments that the real one lacks, so this one's may not be real.", "In its magnetic order, a distortion shifts atoms by up to 0.02 Å, which is averaged out in the structure that is given."]}, "run_times": {"relaxation_and_ground_state": ["The learned potential PET-MAD, first guess at the structure, which DFT may not use (6 atoms): 14 s on 4 vCPUs (AMD EPYC).", "r²SCAN single point, 13 runs: from 8 s (6 atoms, 392 k-points, light settings) to 50 s (12 atoms, 196 k-points, spin-polarised, light settings) on 4 vCPUs (AMD EPYC), summing to 4.3 min.", "r²SCAN single point, 5 runs (spin-polarised): from 14 s (12 atoms, 200 k-points, light settings) to 2.7 min (24 atoms, 294 k-points) on 16 vCPUs (AMD EPYC), summing to 5.0 min.", "r²SCAN relaxation, 5 runs (spin-polarised): from 14 s (6 atoms, 400 k-points, 6 steps) to 2.9 min (24 atoms, 100 k-points, 6 steps) on 16 vCPUs (AMD EPYC), summing to 3.9 min.", "r²SCAN single point with band energies (24 atoms, 294 k-points, bands at 168 k-points, spin-polarised): 5.6 min on 16 vCPUs (AMD EPYC).", "r²SCAN single point with density of states (24 atoms, 48 k-points, 384-point k-mesh for the density of states, spin-polarised): 96 s on 16 vCPUs (AMD EPYC).", "r²SCAN+SOC single point with density of states (24 atoms, 48 k-points, 384-point k-mesh for the density of states): 6.9 min on 16 vCPUs (AMD EPYC).", "Together these used 6.4 vCPU-hours."]}}